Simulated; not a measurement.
{"formula": "Fe3Rh2Pd", "space_group": "P4/mmm", "property": "electric field gradients and quadrupole couplings", "method": {"name": "r²SCAN", "program": "our DFT code", "known_error": "In our tests on 74 crystals, none a known magnet or with a U, 83 quadrupole couplings lay typically 10% from the measured ones, but small ones can be far off, and in four salts with nearly degenerate d orbitals Fe's Mössbauer splittings were mostly 1.6 to 3 times too large."}, "notes": ["The gradients are for atoms at rest. Vzz is the tensor's principal value of largest size. A coupling is the size of eQVzz/h, for the isotope's tabulated quadrupole moment Q (Stone, IAEA, INDC(NDS)-0833, 2021). A site's number counts its element's sites in the structure's order.", "The gradient at Pd is what is left of large parts that cancel. In our repeats of gradients over 0.3 × 10²¹ V/m² that passed our other checks, our DFT code's and VASP's sizes differed by over a quarter at 3 of 36 sites of Pd and 12 of 55 of Pt.", "The gradients are those of the magnetic state, whose order, uneven filling of the orbitals or slight distortion can give a site a gradient or an asymmetry that the structure's symmetry forbids. Where it makes a site's atoms differ, the largest is given. An NQR line leaves out the hyperfine field of that order, which would split it.", "The remaining notes are on the crystal's structure and ground state.", "r²SCAN puts the magnetic metals Cr, Fe and Co too low in energy beside many of their compounds, so one that has been made can seem unstable, most of all where that element is among its competing phases.", "r²SCAN can give a metal moments that are too large, or that the real one lacks, and can choose the wrong order."], "caution": "Some of these results are doubtful; see the notes after them.", "values": {"sites": {"Fe1": {"Vzz_1e21_V_per_m2": -0.18, "asymmetry": 0.0}, "Fe2": {"Vzz_1e21_V_per_m2": -0.81, "asymmetry": 0.0}, "Rh": {"Vzz_1e21_V_per_m2": 2.39, "asymmetry": 0.0}, "Pd": {"Vzz_1e21_V_per_m2": -1.74, "asymmetry": 0.0, "Vzz_axis": "along c", "isotope": "105Pd", "quadrupole_coupling_size_MHz": 27.8, "highest_NQR_line_MHz": 8.34}}}, "structure": {"cell": {"a": 2.877, "c": 9.876}, "sites": [["Fe", "1a", 0, 0, 0], ["Fe", "2g", 0, 0, 0.3237], ["Rh", "2h", 0.5, 0.5, 0.1605], ["Pd", "1d", 0.5, 0.5, 0.5]], "relaxed_in": "r²SCAN", "starting_structure": "a calculated one from the Alexandria database"}, "ground_state": {"method": "r²SCAN", "program": "our DFT code", "energy_above_hull_meV_per_atom": 54, "magnetic_order": "ferromagnetic", "kind_of_order_is_decided_in_this_method": false}, "notes_on_the_results": {"notes": ["By Löwdin's projections, Pd's d orbitals hold 9.37 electrons, and dxy + dx²−y² − (dxz + dyz)/2 − dz² is −0.06, with z along the axis of Vzz. These counts move charge from anions to cations, so they compare only between sites with like neighbours, and to about 0.03 electron. A positive imbalance makes Vzz more positive, but uneven p orbitals, which aren't counted, often outweigh it.", "At Fe1, Fe2 and Rh, a coarser mesh of k-points may change the gradient by up to a quarter, or by 0.04 × 10²¹ V/m² where it is small.", "The remaining notes are on the crystal's structure and ground state.", "The magnetic order is undecided, since the lowest states are too close to rank with confidence.", "The ground state leaves out spin–orbit coupling, which is strong on Rh, and can change or remove the moments, and with them the order and any gap."]}, "run_times": {"this_property": ["Our DFT code, r²SCAN single point with electric field gradients, 2 runs (6 atoms, spin-polarised): 40 s (2,312 k-points) and 46 s (4,704 k-points) on 16 vCPUs (AMD EPYC).", "Our DFT code, r²SCAN single point (6 atoms, 1,152 k-points, spin-polarised): 65 s on 4 vCPUs (AMD EPYC).", "Together these used 27 vCPU-minutes."]}}